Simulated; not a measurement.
{"reaction": "InH2(NEt2) → InH + HNEt2", "what": "Reductive elimination of H–NEt2 from (diethylamido)dihydridoindium, in the gas", "ligands": {"NEt2": "diethylamido"}, "about": "Each species is calculated as one uncharged molecule in vacuum, in its lowest form found, whatever its form in a real solid, liquid or vapour. Molecules are chosen to fill series, and some have never been made.", "series": ["Reductive elimination of H–NEt2 from MH2(NEt2), in the gas", "Reductive elimination of H–X from InH2X, in the gas"], "method": {"program": "The DFT code, in Gaussian basis sets, with all electrons and scalar relativity (X2C).", "structures": "Shapes, conformers and spins were searched with the learned potential OrbMol-v2. The lowest few of each spin were then relaxed in PBE0-D3(BJ), which also gave the harmonic vibrations. That used x2c-TZVPPall on C and H, and the energies' basis on other atoms.", "energies": "Single points on those structures, each with a search for lower electronic states, in x2c-TZVPPall (quadruple zeta from K on) with added diffuse functions, and with no counterpoise correction. Open shells are unrestricted, and so is a singlet where that lowers it. Each species has the spin that is lowest in ωB97M-V, which is the main method. ωB97M(2) is a double hybrid.", "CCSD(T)": "On restricted Hartree–Fock orbitals, in x2c-TZVPPall, plus MP2's change on going to x2c-QZVPPall with added diffuse functions. Hf to Hg instead have cc-pwCVTZ-PP and cc-pwCVQZ-PP, with core potentials. The valence is correlated, with any shells just under it, and the rest is frozen. It isn't extrapolated to a complete basis.", "thermal_terms": "An ideal gas at 1 bar, of rigid rotors with PBE0-D3(BJ)'s unscaled harmonic vibrations. The entropy of modes under about 100 cm⁻¹ is damped by Grimme's formula. Only one conformer counts, so entropies and free energies of floppy molecules are rough. All the methods share these terms, and the spin–orbit shift.", "charges_and_bond_orders": "Intrinsic charges and spin populations come from the DFT code's own form of intrinsic atomic orbitals, and bond orders are Wiberg–Mayer indices in similar orbitals.", "spin_orbit_coupling": "Its shift is that of self-consistent two-component PBE0, in a triple-zeta basis with spin–orbit core potentials on heavy atoms. A light degenerate radical has its first-order lowering instead, and a free F, Cl or Br atom has its hydride's shift plus that lowering (an atom's from the DFT code's built-in PBE atom)."}, "check_against_measurements": "This reaction counts as unchecked, as the check had too few cases like it. On 16 measured enthalpies of reductive elimination (of H2, CH4, SiH4 or a halogen, mostly from groups 13 and 14), ωB97M-V is off by a mean of 11 kJ/mol (3.7%), and passes the marks that were set beforehand.", "check_of_the_search": "Of 139 random reactions that were searched again, with 2.5 times the effort and other random starts, 0 of 263 species and 2 of 32 saddles came out over 4 kJ/mol lower. The largest fall in a barrier was 41 kJ/mol (13%). The reaction enthalpies moved by a mean of 0.1 kJ/mol (0.04%). That leaves out 1 whose repeat hadn't ended.", "products_less_reactants": {"enthalpy_at_298_K_kJ_per_mol": {"ωB97M-V": 20.1, "PBE0-D3(BJ)": 17.5, "r²SCAN-D4": 29.4, "ωB97M(2)": 21.8, "CCSD(T)": 12.9}, "agreement": "The 5 values agree on its sign. They span 16 kJ/mol, or 82% of ωB97M-V's.", "its_parts_kJ_per_mol": {"ωB97M-V electronic energy": 11.8, "spin–orbit shift": 0.1, "PBE0-D3(BJ) zero-point energy": 6.4, "heating to 298 K": 1.7}, "PBE0-D3(BJ)_entropy_at_298_K_J_per_mol_K": 137, "ωB97M-V_Gibbs_energy_at_1_bar_kJ_per_mol": {"298 K": -21, "500 K": -49, "700 K": -76}, "D3(BJ)_dispersion's_part_of_PBE0's_value_kJ_per_mol": 11.4}, "barrier": {"path": "One step, in the reactant's spin, in which a hydrogen moves from the centre to the ligand, which leaves. No other mechanism was searched, and one may be faster.", "search": "It's the lowest found in 32 tries with the learned potential OrbMol-v2, refined in PBE0-D3(BJ). Only the potential's own saddle, which lies close by, was followed downhill to both sides.", "check_against_measurements": "This reaction counts as unchecked, as the check had too few cases like it. A check on 9 measured activation energies (of β-hydride elimination from alkyls of B, Al and Ga, and of the decay of SiH4, Si2H6 and GeH4) missed its marks, as only 5 gave a saddle in PBE0. With ωB97M-V added for such saddles, 9 of the same cases give one, and ωB97M-V is off by a mean of 10 kJ/mol (6.3%), and most on Si2H6, whose saddle lies under its products. Its changes between like molecules are 83% off, and too few are clear for a verdict.", "from_the_separate_reactants_to_the_saddle_without_tunnelling": {"enthalpy_at_298_K_kJ_per_mol": {"ωB97M-V": 201.9, "PBE0-D3(BJ)": 180.6, "r²SCAN-D4": 168.6, "ωB97M(2)": 196.3, "CCSD(T)": 183.2}, "agreement": "The 5 values agree on its sign. They span 33 kJ/mol, or 16% of ωB97M-V's.", "its_parts_kJ_per_mol": {"ωB97M-V electronic energy": 208.1, "spin–orbit shift": 0.0, "PBE0-D3(BJ) zero-point energy": -5.7, "heating to 298 K": -0.6}, "PBE0-D3(BJ)_entropy_at_298_K_J_per_mol_K": -1, "ωB97M-V_Gibbs_energy_at_1_bar_kJ_per_mol": {"298 K": 202, "500 K": 203, "700 K": 204}, "D3(BJ)_dispersion's_part_of_PBE0's_value_kJ_per_mol": -0.5}, "saddle_in_PBE0-D3(BJ)": {"imaginary_wavenumber_cm⁻¹": 1227, "breaking": [{"bond": "In–H", "length_Å": 1.77, "order": 0.7}, {"bond": "In–N", "length_Å": 2.231, "order": 0.8}], "forming": [{"bond": "N–H", "length_Å": 1.681, "order": 0.24}], "moving_hydrogen's_intrinsic_charge_e": 0.03, "centre's_intrinsic_charge_e": 0.4, "atoms_Å": "In 0.000 0.000 0.000; H -1.016 0.237 -1.401; H 1.590 0.084 0.773; C 0.407 3.356 2.140; C 1.323 2.170 1.870; N 1.327 1.722 0.501; C 2.034 2.588 -0.409; C 2.225 1.938 -1.765; H -0.623 3.115 1.868; H 0.708 4.236 1.569; H 0.428 3.625 3.199; H 2.344 2.426 2.191; H 0.995 1.325 2.494; H 3.011 2.861 0.018; H 1.489 3.536 -0.547; H 2.747 2.607 -2.451; H 2.812 1.020 -1.678; H 1.260 1.693 -2.218"}}, "rates": {"method": "Transition-state theory for this one path, with no tunnelling or recrossing. It's capped where the step or its reverse would outrun the collisions of hard spheres 5 Å across. It's the forward rate alone, in the high-pressure limit, so a small molecule at a reactor's pressure can be far slower, and a surface far faster. The rates aren't checked against measurements, and an error of 10 kJ/mol changes one 8-fold at 300 °C. The methods share their entropies, whose error can be tenfold too, and isn't in the spread.", "200 °C": {"log10_of_the_rate_per_s": {"ωB97M-V": -9.4, "PBE0-D3(BJ)": -7.0, "r²SCAN-D4": -5.7, "ωB97M(2)": -8.8, "CCSD(T)": -7.3}, "spread_across_methods_in_powers_of_ten": 3.7, "in_ωB97M-V": {"set_by": "the saddle", "ΔH_kJ_per_mol": 201, "log10_of_the_prefactor_of_exp(−ΔH/RT)_per_s": 12.8}}, "300 °C": {"log10_of_the_rate_per_s": {"ωB97M-V": -5.4, "PBE0-D3(BJ)": -3.5, "r²SCAN-D4": -2.4, "ωB97M(2)": -4.9, "CCSD(T)": -3.7}, "spread_across_methods_in_powers_of_ten": 3.0, "in_ωB97M-V": {"set_by": "the saddle", "ΔH_kJ_per_mol": 200, "log10_of_the_prefactor_of_exp(−ΔH/RT)_per_s": 12.8}}, "400 °C": {"log10_of_the_rate_per_s": {"ωB97M-V": -2.7, "PBE0-D3(BJ)": -1.0, "r²SCAN-D4": -0.1, "ωB97M(2)": -2.2, "CCSD(T)": -1.2}, "spread_across_methods_in_powers_of_ten": 2.6, "in_ωB97M-V": {"set_by": "the saddle", "ΔH_kJ_per_mol": 200, "log10_of_the_prefactor_of_exp(−ΔH/RT)_per_s": 12.8}}}, "species": [{"species": "InH2(NEt2)", "name": "(diethylamido)dihydridoindium", "formula": "C4H12InN", "spin": "singlet", "starts_relaxed": {"by the learned potential": 32, "by DFT, until clearly higher": 3}, "in_PBE0-D3(BJ)": {"bonds_to_the_centre": [{"ligand": "H", "count": 1, "distances_Å": {"In–H": 1.709}, "bond_order": 0.93, "relaxed_force_constant_N_per_m": 198, "ligand's_intrinsic_charge_e": -0.17}, {"ligand": "H", "count": 1, "distances_Å": {"In–H": 1.719}, "bond_order": 0.93, "relaxed_force_constant_N_per_m": 191, "ligand's_intrinsic_charge_e": -0.17}, {"ligand": "NEt2", "count": 1, "distances_Å": {"In–N": 2.026}, "bond_order": 1.01, "relaxed_force_constant_N_per_m": 282, "ligand's_intrinsic_charge_e": -0.29}], "angles_degrees": {"H–In–H": [129], "H–In–N": [110, 121]}, "centre's_charge_e": {"intrinsic": 0.63, "Bader": 1.22}, "dipole_moment_D": 0.55, "highest_filled_level_eV": -5.97, "orbital_gap_eV": 4.77, "zero_point_energy_kJ_per_mol": 394.7, "entropy_at_298_K_J_per_mol_K": 404, "strongest_harmonic_infrared_bands_[cm⁻¹,km/mol]": [[582, 113], [1827, 166], [1852, 157], [2955, 80], [2966, 93]], "atoms_Å": "In 0.000 0.000 0.000; H -1.195 -0.808 0.917; H 0.489 -0.273 -1.625; C -0.222 1.554 2.903; C 0.950 2.091 2.114; N 1.073 1.526 0.792; C 2.121 2.141 0.005; C 3.537 1.794 0.449; H -0.130 0.478 3.073; H -1.166 1.732 2.382; H -0.278 2.042 3.877; H 0.850 3.185 2.027; H 1.866 1.924 2.699; H 2.000 3.235 0.026; H 2.001 1.840 -1.040; H 4.271 2.279 -0.198; H 3.734 2.118 1.472; H 3.698 0.714 0.399"}}, {"species": "InH", "name": "indium monohydride", "formula": "HIn", "spin": "singlet", "spins_tried": ["singlet", "triplet"], "starts_relaxed": {"by the learned potential": 14, "by DFT, until clearly higher": 2}, "in_PBE0-D3(BJ)": {"bonds_to_the_centre": [{"ligand": "H", "count": 1, "distances_Å": {"In–H": 1.851}, "bond_order": 0.94, "relaxed_force_constant_N_per_m": 124, "ligand's_intrinsic_charge_e": -0.24}], "centre's_charge_e": {"intrinsic": 0.24, "Bader": 0.5}, "dipole_moment_D": 0.8, "highest_filled_level_eV": -5.7, "orbital_gap_eV": 3.95, "zero_point_energy_kJ_per_mol": 8.7, "entropy_at_298_K_J_per_mol_K": 208, "strongest_harmonic_infrared_bands_[cm⁻¹,km/mol]": [[1454, 933]], "atoms_Å": "In 0.000 0.000 0.000; H -0.971 0.899 1.295"}}, {"species": "HNEt2", "name": "diethylamine", "formula": "C4H11N", "smiles": "CCNCC", "spin": "singlet"}], "run_times": ["search over shapes, conformers and spins, with the learned potential OrbMol-v2, 3 runs (2 to 18 atoms): 8 to 137 s each on 4 vCPUs (AMD EPYC).", "PBE0-D3(BJ) relaxations and vibrations, in the DFT code (18 atoms): 242 s on 8 vCPUs (AMD EPYC).", "single points in four functionals, with PBE0's charges and bond orders, in the DFT code, 2 runs (18 atoms): 100 to 169 s each on 8 vCPUs (AMD EPYC).", "PBE0-D3(BJ) relaxations and vibrations, in the DFT code, 2 runs (2 to 16 atoms): 30 to 40 s each on 4 vCPUs (AMD EPYC).", "single points in four functionals, with PBE0's charges and bond orders, in the DFT code, 2 runs (2 to 16 atoms): 29 to 66 s each on 4 vCPUs (AMD EPYC).", "PBE0 single points without and with spin–orbit coupling, in the DFT code, 4 runs (2 to 18 atoms): 4 to 25 s each on 4 vCPUs (AMD EPYC).", "CCSD(T) in a triple-zeta basis, and MP2 in a quadruple-zeta one, in the DFT code, 3 runs (16 to 18 atoms): 30 to 276 s each on 16 vCPUs (AMD EPYC).", "CCSD(T) in a triple-zeta basis, and MP2 in a quadruple-zeta one, in the DFT code (2 atoms): 6 s on 4 vCPUs (AMD EPYC).", "search for the saddle point, with the learned potential OrbMol-v2 (18 atoms): 258 s on 4 vCPUs (AMD EPYC).", "PBE0-D3(BJ) saddle search and vibrations, in the DFT code (18 atoms): 164 s on 8 vCPUs (AMD EPYC)."]}